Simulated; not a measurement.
{"formula": "Sc6IrCu5", "space_group": "Cmmm", "property": "relaxed structure and formation energy", "method": {"name": "r²SCAN", "program": "dft", "known_error": "On alloys and other crystals with few anions or none in our tests, it missed measured formation enthalpies by 0.05 eV per atom and volumes by 1.5% on average. Its competing phases and elements may have used any of our builds. Put on one zero, their energies agreed within 0.13 meV per atom in nine of ten, but about one magnetic run in fifty ended in another state."}, "notes": ["A learned potential took the relaxation's first steps, and DFT finished it. No distortion of lower symmetry was looked for, except any that an order of spins or orbitals brings, so the crystal may be unstable against one.", "The values with spin–orbit coupling rest on a further run, with no atom moved. All the others leave it out.", "The hull is built from a list of measured and predicted phases of these elements, in the same method. Most of those were relaxed by a learned potential and then loosely by DFT, which in a few left the potential's cell as it was.", "In our tests the cohesive energies of 22 transition metals missed by 0.4 eV per atom on average, and a compound carries its elements' errors in proportion.", "The states at the Fermi level are averaged over about 0.1 eV.", "A label such as Sc1 counts that element's sites, in the structure's order.", "The formation energy is relative to hcp Sc (ferromagnetic in r²SCAN, unlike the real metal; the moments lower that metal by about 40 meV per Sc atom), fcc Ir and fcc Cu.", "Our list of phases has no other structure of this formula, so none was compared."], "structure": {"cell": {"a": 4.578, "b": 13.769, "c": 6.438}, "sites": [["Sc", "4k", 0, 0, 0.2471], ["Sc", "8n", 0, 0.3346, 0.2488], ["Ir", "2b", 0.5, 0, 0], ["Cu", "2c", 0.5, 0, 0.5], ["Cu", "4i", 0, 0.1657, 0], ["Cu", "4j", 0, 0.1638, 0.5]], "relaxed_in": "r²SCAN", "before_relaxation": {"source": "a calculated one from the Alexandria database", "space_group": "Cmmm", "cell": {"a": 4.592, "b": 13.845, "c": 6.514}, "sites": [["Sc", "4k", 0, 0, 0.2455], ["Sc", "8n", 0, 0.335, 0.2482], ["Ir", "2b", 0.5, 0, 0], ["Cu", "2c", 0.5, 0, 0.5], ["Cu", "4i", 0, 0.1678, 0], ["Cu", "4j", 0, 0.1641, 0.5]]}}, "values": {"formation_energy_eV_per_atom": -0.428, "energy_above_hull_meV_per_atom": 3, "cohesive_energy_eV_per_atom": 4.66, "band_gap_eV": 0.0, "states_at_fermi_level_per_eV_per_atom": 0.65, "unenhanced_sommerfeld_coefficient_mJ_per_K2_per_mol_of_atoms": 1.54, "density_g_per_cm3": 6.38, "volume_Å3_per_atom": 16.91, "magnetic_order": "none", "formation_energy_with_spin_orbit_eV_per_atom": -0.426, "band_gap_with_spin_orbit_eV": 0.0, "states_at_fermi_level_with_spin_orbit_per_eV_per_atom": 0.64, "dimensions_of_bonding": 3, "is_polar": false, "nearest_neighbours_Å": {"Sc–Cu": 2.78, "Sc–Ir": 2.78}, "neighbours": {"Sc1": "6 Cu (4 at 2.78 and 2 at 2.81 Å), 2 Ir at 2.79 Å and 6 Sc (1 at 3.18, 4 at 3.23 and 1 at 3.26 Å)", "Sc2": "1 Ir at 2.78 Å, 7 Cu at 2.79 to 2.85 Å and 6 Sc (1 at 3.20, 3 at 3.23 and 2 at 3.27 Å)", "Ir": "8 Sc (4 at 2.78 and 4 at 2.79 Å) and 6 Cu (2 at 3.22 and 4 at 3.23 Å)", "Cu1": "8 Sc (4 at 2.79 and 4 at 2.81 Å), 4 Cu at 3.21 Å and 2 Ir at 3.22 Å", "Cu2": "8 Sc (2 at 2.78, 4 at 2.79 and 2 at 2.82 Å), 4 Cu (2 at 3.22 and 2 at 3.26 Å) and 2 Ir at 3.23 Å", "Cu3": "8 Sc (2 at 2.78, 4 at 2.80 and 2 at 2.85 Å) and 6 Cu (2 at 3.21, 2 at 3.22 and 2 at 3.30 Å)"}, "lowest_mixture_of_other_formulas": [{"formula": "Sc4IrCu3", "space_group": "R-3m", "share_of_atoms": 0.667, "formation_energy_eV_per_atom": -0.511, "structure_is_by_analogy": true}, {"formula": "ScCu", "space_group": "Pm-3m", "share_of_atoms": 0.333, "formation_energy_eV_per_atom": -0.27, "structure_is_from": "the Materials Project"}], "energy_above_that_mixture_meV_per_atom": 3}, "notes_on_the_results": {"notes": ["The relaxed crystal is itself among the listed phases, one from Alexandria.", "No lower state came from starting with parallel or opposed spins."]}, "run_times": {"relaxation_and_ground_state": ["The learned potential PET-MAD, first guess at the structure, which DFT may not use (12 atoms): 11 s on 4 vCPUs (AMD EPYC).", "r²SCAN single point, 9 runs (12 atoms): from 11 s (160 k-points, light settings) to 41 s (160 k-points, spin-polarised, light settings) on 4 vCPUs (AMD EPYC), summing to 4.0 min.", "r²SCAN single point, 3 runs (spin-polarised, light settings): from 9 s to 18 s (both of those: 24 atoms, 80 k-points) on 16 vCPUs (AMD EPYC), summing to 43 s.", "r²SCAN relaxation (12 atoms, 192 k-points, 5 steps): 11 s on 16 vCPUs (AMD EPYC).", "r²SCAN single point with band energies (12 atoms, 216 k-points, bands at 214 k-points): 12 s on 16 vCPUs (AMD EPYC).", "r²SCAN single point with density of states (12 atoms, 135 k-points, 1,080-point k-mesh for the density of states): 13 s on 16 vCPUs (AMD EPYC).", "r²SCAN+SOC single point with density of states (12 atoms, 135 k-points, 1,080-point k-mesh for the density of states): 47 s on 16 vCPUs (AMD EPYC).", "Together these used 50 vCPU-minutes."]}}